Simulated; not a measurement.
{"material": "amorphous Ge₂₅Sb₁₆Se₅₉", "nominal_atomic_percent": {"Ge": 25.0, "Sb": 16.0, "Se": 59.0}, "how_its_cells_were_made": "A learned potential (a NEP) cooled 6 melts of about 100 atoms (starting temperature 1200 K) at 0.7 K/ps, under 0.3 GPa, and another, PET-MAD, annealed them. VASP, in r²SCAN+rVV10 without spin, then relaxed each glass's atoms and volume at 0 K. The melts were cooled under a load, which was chosen to bring six trial glasses near their measured densities. So fast a quench leaves more disorder than a real glass has, and the composition may really crystallise or unmix.", "cell": "Number 6 of 6. One cell's values scatter about the glass's.", "atoms_in_the_cell": {"Ge": 25, "Sb": 16, "Se": 59}, "structure": {"method": "A learned potential's quench, last relaxed in r²SCAN+rVV10 by our DFT code.", "cubic_cell_side_angstrom": 14.401, "positions_angstrom": {"Ge": [[1.64, 2.83, 4.45], [11.67, 1.84, 5.09], [9.0, 13.55, 3.63], [10.39, 6.03, 5.35], [8.05, 14.24, 6.76], [7.11, 12.65, 1.01], [2.69, 4.02, 7.61], [13.66, 13.28, 11.36], [0.93, 6.45, 13.61], [6.43, 8.07, 9.16], [9.09, 0.43, 14.08], [13.25, 8.31, 5.33], [1.63, 10.5, 5.83], [14.26, 1.54, 2.24], [0.4, 9.03, 2.22], [3.52, 6.35, 5.28], [5.92, 3.12, 12.95], [11.77, 6.64, 12.7], [4.34, 8.33, 6.7], [9.5, 3.16, 7.33], [11.76, 1.35, 2.43], [7.5, 6.64, 2.94], [5.11, 11.47, 12.4], [11.26, 0.58, 8.61], [1.72, 13.68, 11.57]], "Sb": [[3.42, 6.3, 10.94], [9.55, 5.91, 9.96], [10.33, 8.68, 10.0], [6.75, 1.06, 10.15], [12.18, 11.38, 7.15], [14.06, 12.6, 2.66], [4.14, 4.7, 0.84], [7.96, 11.59, 8.31], [9.4, 9.19, 12.68], [1.94, 10.02, 12.55], [10.41, 11.91, 12.32], [6.82, 9.95, 3.04], [4.0, 0.43, 6.35], [2.67, 12.76, 9.26], [13.76, 2.15, 10.99], [10.38, 4.96, 1.72]], "Se": [[13.64, 7.23, 3.27], [4.05, 8.41, 9.2], [0.97, 4.46, 6.02], [12.26, 10.36, 4.72], [7.44, 9.85, 10.36], [9.77, 5.41, 12.57], [1.97, 7.79, 0.88], [3.93, 10.7, 6.35], [5.18, 11.54, 1.74], [6.88, 13.2, 4.9], [11.73, 13.48, 1.65], [11.35, 13.71, 6.36], [1.61, 5.06, 9.42], [9.5, 7.65, 3.87], [13.32, 5.23, 13.88], [12.48, 7.2, 10.53], [6.18, 1.46, 7.44], [0.52, 12.39, 6.49], [4.29, 8.98, 12.56], [13.64, 10.66, 0.96], [0.73, 8.5, 6.77], [2.06, 10.19, 3.45], [3.9, 2.11, 4.36], [7.37, 8.21, 1.14], [2.38, 4.62, 13.27], [7.44, 12.97, 13.13], [9.46, 12.89, 10.07], [1.47, 10.6, 9.97], [8.89, 11.39, 2.08], [1.13, 3.61, 2.26], [5.26, 7.05, 3.6], [13.79, 0.17, 9.18], [1.1, 7.49, 11.45], [0.14, 1.02, 4.67], [1.08, 14.21, 1.17], [12.3, 0.53, 12.43], [8.98, 1.85, 5.39], [4.73, 4.94, 6.92], [8.62, 5.3, 6.72], [5.05, 12.5, 10.12], [8.08, 2.22, 12.59], [6.92, 5.93, 9.99], [6.77, 8.49, 6.86], [6.02, 5.41, 13.57], [9.62, 10.43, 6.8], [12.0, 6.95, 6.82], [2.94, 12.54, 13.31], [2.56, 1.69, 8.1], [11.84, 3.04, 7.69], [8.81, 2.64, 9.54], [11.61, 4.39, 4.04], [4.67, 2.21, 0.34], [11.5, 8.5, 14.08], [1.66, 1.61, 12.03], [10.84, 2.68, 0.59], [7.61, 0.45, 1.8], [4.92, 2.8, 10.82], [7.95, 4.39, 2.45], [12.7, 11.14, 11.29]]}}, "density": {"method": "The volume that VASP's r²SCAN+rVV10 gave after the learned potential's quench.", "known_error": "It was about 4% under the measured density in 32 chalcogenide glasses and films.", "g_per_cm3": 4.68}, "thermal_conductivity": {"method": "Calculated by the harmonic theory of Allen and Feldman, in r²SCAN+rVV10 without spin, by our plane-wave PAW DFT code. That relaxed the cell's atoms again at its volume, to 0.003 eV/Å, and found its force constants by perturbation theory, at 300 eV and Γ. They were interpolated to 4×4×4 wavevectors, with the long-ranged forces of the Born charges. A mode's diffusivity sums its couplings to the others by the heat flux, and we gave that sum's delta function a Gaussian's standard deviation of 0.38 meV, which is four spacings of the lower half of the modes. The modes have Bose–Einstein statistics, and the structure is frozen at every temperature. Anharmonicity, the long free paths of sound waves, any electrons' heat and a film's interfaces are left out.", "known_error": "It usually reads low, and it failed its check on changes. For about 35 chalcogenide glasses and films at room temperature, it gave a median of about 0.75 of the measured value, and 0.6 to 1.15 for eight in ten. Most bulk selenides read about 0.7, as did Ge₂Sb₂Te₅, the best-measured film, while one laboratory's films and two Te-rich glasses mostly read high. It followed the changes among bulk Ge–Ga–Se glasses, but among like tellurides it did worse than assuming none. Other temperatures are unchecked, and many such glasses soften or crystallise below 600 K.", "at_300_k_w_per_m_k": 0.155, "along_x_y_and_z_at_300_k_w_per_m_k": [0.161, 0.161, 0.144], "by_temperature_w_per_m_k": {"100 K": 0.138, "150 K": 0.148, "200 K": 0.152, "250 K": 0.154, "300 K": 0.155, "400 K": 0.156, "500 K": 0.157, "600 K": 0.157}}, "dielectric_response": {"method": "Perturbation theory in r²SCAN+rVV10 by our DFT code, on one shifted k-point, with the ions' part from the harmonic modes at Γ. One soft mode can dominate that part in a cell.", "known_error": "These weren't checked against measurements, and defect levels in a quenched cell's gap can inflate them. In 99 chalcogenide cells the electronic constant was a median 6% above that of a method in VASP, and the static one 9%. In this cell, the program warned that the k-points may be too few for this response.", "electronic_dielectric_constant": 8.64, "static_dielectric_constant": 17.0, "mean_born_charges_e": {"Ge": 2.4, "Sb": 2.53, "Se": -1.7}}, "run_times": ["r²SCAN+rVV10 relaxation, perturbation theory with a field and Allen–Feldman sums in our DFT code (100 atoms): 1,120 s on 16 vCPUs (AMD EPYC)."]}